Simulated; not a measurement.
{"formula": "K3Ag3As2", "space_group": "R-3m", "property": "point defect", "of": {"defect": "Ba on K's site", "site": ["K", "6c", 0, 0, 0.4089]}, "method": {"name": "r²SCAN+rVV10 supercell at one k-point, searched from several starting structures in PBEsol, corrected for its size, and set against HSE06's band edges", "program": "VASP 6.6.1, with our DFT code for the band edges and the permittivity, and pydefect 0.10.1 for the correction"}, "notes": ["Charges from +1 to −1 were calculated, in a supercell of 48 atoms whose images lie 11.5 Å apart. There, at one mean-value k-point, away from Γ, VASP relaxed twelve defect structures with PBEsol, and then, with r²SCAN+rVV10, the best at each charge that the defect held. A relaxation stops, often at its first step in the second functional, once it is predicted to gain under 4 meV more in the first or 8 meV in the second, and that gain is counted. One that runs out of steps may have up to 50 meV left. The size correction (after Kumagai and Oba) uses a static permittivity of 11.6 to 11.9 by axis. Of two sites it is on the one that is lowest at a charge of +1, by 0.31 eV in PBEsol. Its other charges were started only there, and on another site its levels may differ.", "Only the nearest neighbours are listed, so longer bonds may be left out.", "The remaining notes are on the crystal's structure and ground state.", "The gap in r²SCAN+rVV10 is typically 20 to 30% too narrow, by our tests."], "caution": "Some of these results are doubtful; see the notes after them.", "values": {"host_band_gap_eV": 1.64, "stable_charges": [1, 0], "transition_levels": [{"charges": "+1/0", "above_valence_band_eV": 1.61, "below_conduction_band_eV": 0.03, "kind": "shallow donor"}], "formation_energy_with_fermi_level_at_valence_band_top_eV": {"+1": -0.51, "0": 1.1}, "formation_energy_with_fermi_level_in_mid_gap_eV": 0.31, "growth_for_these_energies": {"favours_the_defect": "most", "chemical_potentials_from_elements_at_0_K_eV": {"Ba": -1.92, "K": -0.51}, "in_equilibrium_with": ["elemental Ag", "solid K₂AgAs from the Materials Project", "solid BaAgAs from the Materials Project"]}}, "structure": {"cell": {"a": 5.909, "c": 21.313}, "sites": [["K", "3a", 0, 0, 0], ["K", "6c", 0, 0, 0.4089], ["Ag", "9d", 0.5, 0, 0.5], ["As", "6c", 0, 0, 0.2557]], "relaxed_in": "r²SCAN+rVV10", "starting_structure": "a measured one from the Crystallography Open Database"}, "ground_state": {"method": "r²SCAN+rVV10", "program": "our DFT code", "energy_above_hull_meV_per_atom": 0, "magnetic_order": "none"}, "notes_on_the_results": {"notes": ["Aligned by the mean electrostatic potential, HSE06's valence-band top lies 0.26 eV below r²SCAN+rVV10's, and its conduction-band bottom 0.10 eV above r²SCAN+rVV10's, whose gap is 1.28 eV with the supercell's settings. Unless it is said below, a deep level stays put while those edges move, so its depth changes by that edge's shift.", "The level (+1/0) is shallow: no deeper state of its electron was found by a search that began in PBEsol, and a hydrogen-like model with a calculated band mass of 0.28 free-electron masses binds it by roughly 0.027 eV.", "At a charge of +1, it has 4 As at 3.18 to 3.35 Å, 6 Ag at 3.56 Å and 4 K at 3.92 to 4.02 Å, where K had 4 As at 3.27 to 3.41 Å, 6 Ag at 3.54 Å and 4 K at 3.77 to 3.88 Å.", "At a charge of −1 the extra electrons spread widely from each of the search's usual starting structures that settled in PBEsol, whose conduction band lies too low. So four distorted starting structures were relaxed again at a k-point where that band lies 0.22 eV higher. None gave a settled structure with those electrons localised in the gap. A DX centre isn't ruled out.", "With the Fermi level at the valence-band top, the formation energy is 3.86 eV at a charge of −1. By these runs that charge is never stable, and in a larger cell the defect may not keep it.", "With the Fermi level less than 0.51 eV above the valence-band top its energy is below zero, so it would form until it had pushed the Fermi level back."], "on_the_method": {"known_error": "Twenty donors' levels were 0.15 eV from measured ones on average, but the seven deeper than 0.1 eV were 0.4 off and the worst 1.4; formation energies were 0.5 eV off for Schottky and Frenkel pairs, nearly all in halides, and a like calculation of neutral oxygen vacancies was 0.8 eV off."}}, "run_times": {"this_property": ["Our DFT code, r²SCAN single point, 2 runs (8 atoms): 6 s (50 k-points) and 6 s (196 k-points) on 4 vCPUs (AMD EPYC).", "Our DFT code, r²SCAN single point with band energies, 2 runs (8 atoms, 50 k-points): 4 s (bands at 12 k-points) and 7 s (bands at 48 k-points) on 4 vCPUs (AMD EPYC).", "Our DFT code, HSE06 single point with band energies (8 atoms, 108 k-points, bands at 2 k-points): 78 s on 16 vCPUs (AMD EPYC).", "Our DFT code, r²SCAN single point with band energies (8 atoms, 108 k-points, bands at 4 k-points): 8 s on 4 vCPUs (AMD EPYC).", "Our DFT code, r²SCAN DFPT Γ-point phonons, permittivity and Born charges with their ground state (8 atoms, 128 k-points, further k-points of its own for the field's response): 62 s on 16 vCPUs (AMD EPYC).", "pydefect, finite-size charge corrections, 13 runs: 2 to 4 s each on 4 vCPUs (Intel Xeon), summing to 34 s.", "Its runs, timed or not, include those on the perfect crystal, and any on an element, but not those behind its hull of competing phases."]}}